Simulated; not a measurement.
{"formula": "AgAuGa2O4", "space_group": "P-6m2", "property": "piezoelectric response", "method": {"name": "r²SCAN, from the Berry phases and stresses of strained cells, the Born charges and the vibrations at Γ, at 0 K", "program": "dft", "known_error": "In our tests of r²SCAN on three crystals like wurtzite, d₃₃ was 2 to 20% from the measured one, and a soft crystal's coefficients, or those whose electrons' and atoms' parts largely cancel, can be much further off."}, "notes": ["The coefficients are the independent ones of one domain, in Voigt's notation, with x along a and y in the plane of a and b. e is for a held strain, and d for a free crystal. Both change sign in the inverted crystal.", "The values leave out spin–orbit coupling.", "The remaining notes are on the crystal's structure and ground state.", "r²SCAN puts Cu's and Ag's filled d levels too high, so such a compound's gap is typically 0.8 to 1.5 eV too narrow, and can close."], "caution": "Some of these results are doubtful; see the notes after them.", "values": {"largest_longitudinal_e_C_per_m2": null, "largest_longitudinal_d_pC_per_N": null, "largest_shear_d_pC_per_N": null, "size_of_hydrostatic_d_pC_per_N": null, "largest_longitudinal_g_mV_m_per_N": null, "largest_thickness_coupling_k2_percent": null, "largest_shear_thickness_coupling_k2_percent": null, "largest_clamped_film_e31f_C_per_m2": null, "largest_harvesting_figure_GPa": null, "e_C_per_m2": null, "d_pC_per_N": null}, "structure": {"cell": {"a": 2.993, "c": 12.372}, "sites": [["Ag", "1a", 0, 0, 0], ["Au", "1d", "1/3", "2/3", 0.5], ["Ga", "2i", "2/3", "1/3", 0.2507], ["O", "2g", 0, 0, 0.1699], ["O", "2h", "1/3", "2/3", 0.3308]], "relaxed_in": "r²SCAN", "starting_structure": "a calculated one from the Open Quantum Materials Database"}, "ground_state": {"method": "r²SCAN", "program": "dft", "energy_above_hull_meV_per_atom": 4, "magnetic_order": "none"}, "notes_on_the_results": {"notes": ["Those differ slightly, which adds to the error of any difference between the runs, and can by itself fail a check.", "The numbers that follow are only as calculated, and are too unsure to count as results. In r²SCAN the gap is only 0.08 eV, under our limit of 0.1 eV, below which the response to a field may not be converged.", "Piezoelectric stress coefficient, with x along a and y in the plane of a and b: e₂₂ = −0.04 C/m². Strain coefficient, for a free crystal, as calculated but too unsure to count: d₂₂ = −0.3 pC/N.", "Elastic constants, with the atoms free and no field: C₁₁ = 263, C₁₂ = 100, C₁₃ = 95.3, C₃₃ = 458 and C₄₄ = 18.1 GPa.", "The longitudinal e is largest in size along the lattice's [1 −1 0], at −0.04 C/m². Of that, 0.00 comes from the electrons with the atoms held, and −0.04 from the atoms' shifts.", "A plate's most nearly longitudinal thickness vibration has a coupling k² of under 0.1%, however the plate is cut. A shear thickness vibration's k² is under 0.1% in any cut.", "In a film that its substrate holds in the plane, the transverse coefficient e₃₁,f, which is the charge on its faces for a stretch in the plane, is up to 0.06 C/m² in size, with the film's normal along the lattice's [1 −1 0]. With that normal, e₃₁,f is +0.06 C/m² for a stretch along (x, y, z) = (0.50, 0.87, 0.00), against +0.02 for one across that. Of the +0.06, 0.00 comes from the electrons with the atoms held, and +0.06 from the atoms' shifts, to which the vibration at 364 cm⁻¹ (83% O and 17% Ga, by kinetic energy) gives +0.05. The harvesting figure e₃₁,f²/ε is under 0.1 GPa.", "In size, the largest longitudinal d is 0.3 pC/N, along the lattice's [1 −1 0]. The largest voltage coefficient g of a plate with electrodes on its faces, which is d over the free crystal's permittivity, both along its normal, is 2.3 mV m/N, along the lattice's [1 −1 0]. The largest shear coefficient of any cut is 0.5 pC/N in size, with the field along a, and the shear in a plane that contains the field. The crystal isn't polar, so an equal pressure on all sides gives no polarisation.", "No total e here reaches 0.1 C/m², and two programs' values can differ by 0.02 C/m², so e and the figures that follow from it are rough."]}, "run_times": {"this_property": ["r²SCAN DFPT Γ-point phonons, permittivity and Born charges with their ground state (8 atoms, 243 k-points, further k-points of its own for the field's response): 29 s on 16 vCPUs (AMD EPYC).", "r²SCAN single point with Berry-phase polarisation, 3 runs (8 atoms, 363 k-points): 8 to 19 s each on 4 vCPUs (AMD EPYC), summing to 37 s.", "r²SCAN single point with Berry-phase polarisation, 2 runs (8 atoms, 363 k-points): 25 to 56 s each on 4 vCPUs (AMD EPYC).", "Together these used 16 vCPU-minutes."]}}